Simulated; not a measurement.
{"material": "amorphous In₇₁Ga₂₃Sn₆ oxide", "family": "amorphous oxide semiconductors", "design": {"base": "In", "second": "Sn", "second_percent": 6, "third": "Ga", "third_percent": 23, "fourth": null, "fourth_percent": 0}, "nominal_atomic_percent": {"Ga": 9.09, "In": 28.06, "O": 60.47, "Sn": 2.37}, "method": "One cell of this glass, which learned potentials quenched from the melt and DFT then relaxed. One cell's values scatter about the glass's. Springs kept the hot anions from pairing. So fast a quench leaves more disorder than a real glass has, and the composition may really crystallise or unmix. VASP then calculated the cells in r²SCAN+rVV10 at one k-point, without spin. A cell counts as relaxed if no force is over 0.15 eV/Å. A learned potential proposes how the ions follow a strain or a field, and directions in which it slides are pinned. That can leave one cell's modulus a fifth too high. The moduli are Voigt's averages, an upper bound. Neighbours are counted within 1.32 times the cation's usual distance to its three nearest anions, and their means are over the cations. The mean bond length averages each kind of bond's median. The formation energy is from the elements' crystals and molecules, whose runs had their own cutoff and k-meshes, with no correction. The electrons' responses are plain r²SCAN's. ε∞ is from our DFT code, by perturbation theory on a 3×3×3 mesh, with the cells as VASP had relaxed them. The ions' part of κ is VASP's, with Born charges from a finite field at one k-point. The spectrum is VASP's, of independent electrons on a 3×3×3 mesh, with the empty bands raised by HSE06's shift. Tauc's line is fitted where α is 30,000 to 200,000 per cm, and no gap is given where it ends well below the cells' lowest transitions. The index is at 633 nm, from our DFT code's ε∞, with that spectrum's dispersion.", "check_against_measurements": {"summary": "Against measurements on dense films and bulk glasses of oxides and oxynitrides, this method's mean error, and its root-mean-square error in a change, were: density 1% low and 5% (45 cases); Young's modulus 18% low and 21% (29 cases); index 1% high and 3% (34 cases); dielectric constant κ 3% low and 37% (76 cases); Tauc gap 13% low and 23% (31 cases, and 1 with no value). Over amorphous materials of all sorts, they were 1% high and 2% for 50 bond lengths, and 1% high and 13% for 53 coordination numbers. No formation energy or thermal conductivity was compared. Those cases had ε∞ from VASP's finite field at one k-point, so the index and κ with our DFT code's ε∞ haven't been compared with measurements.", "properties": {"density": {"bar": "met", "least_change_taken_as_resolved": "12%"}, "Young's modulus": {"bar": "missed, with an error in a change of 21% (23% among films), against a bar of 11% and 64% for predicting no change", "least_change_taken_as_resolved": "26%"}, "refractive index": {"bar": "missed, with an error in a change of 4.1% among films, against a bar of 3.5% and 19% for predicting no change", "least_change_taken_as_resolved": "7%"}, "dielectric constant κ": {"bar": "missed, with an error in a change of 37% (45% among films), against a bar of 15% and 90% for predicting no change", "least_change_taken_as_resolved": "57%"}, "mean bond length": {"bar": "missed, with an error in a change of 2.7% among films, against a bar of 2% and 22% for predicting no change", "least_change_taken_as_resolved": "4%"}, "mean coordination number": {"bar": "missed, with an error in a change of 13% (15% among films), against a bar of 10% and 69% for predicting no change", "least_change_taken_as_resolved": "17%"}}}, "atoms_in_the_cell": {"Ga": 9, "In": 27, "O": 58, "Sn": 2}, "density_g_per_cm3": 6.656, "youngs_modulus_gpa": 122.311, "mean_coordination": 5.474, "mean_bond_length_angstrom": 2.108, "formation_energy_ev_per_atom": -1.84, "static_dielectric_constant": 17.178, "refractive_index": 2.16, "bulk_modulus_gpa": 124.671, "shear_modulus_gpa": 45.758, "electronic_dielectric_constant": 4.397, "hse06_gap_between_levels_at_gamma_ev": 2.141, "failures": [], "structure_from_the_learned_potential": {"cubic_cell_side_angstrom": 10.719, "positions_angstrom": {"Ga": [[1.874, 0.227, 8.607], [3.717, 5.047, 6.991], [0.679, 5.526, 1.124], [6.95, 0.213, 6.743], [0.545, 5.402, 7.898], [2.194, 1.664, 0.917], [8.863, 4.967, 2.099], [7.405, 2.936, 10.583], [3.245, 4.375, 10.391]], "In": [[0.0, 8.19, 7.08], [3.058, 7.741, 2.23], [10.572, 2.312, 3.197], [4.535, 9.818, 0.123], [4.473, 1.406, 5.542], [7.22, 2.254, 3.693], [5.655, 6.647, 8.817], [7.911, 0.313, 1.05], [8.768, 5.986, 9.615], [0.499, 9.794, 1.161], [5.823, 5.891, 0.997], [4.351, 9.028, 7.12], [4.691, 2.305, 8.594], [4.784, 2.504, 2.025], [2.544, 4.574, 3.696], [8.334, 7.91, 1.578], [7.067, 3.749, 7.046], [1.792, 10.117, 5.062], [7.881, 9.188, 9.237], [1.572, 2.593, 6.466], [8.911, 10.037, 4.097], [7.587, 7.603, 6.167], [2.635, 7.528, 9.562], [9.498, 4.76, 5.175], [5.604, 9.497, 3.808], [10.689, 2.626, 9.902], [9.482, 1.413, 6.729]], "O": [[7.154, 9.806, 5.319], [5.86, 7.583, 4.841], [8.424, 10.668, 7.768], [7.243, 6.188, 2.53], [5.418, 1.048, 3.698], [10.338, 4.627, 9.282], [1.665, 9.061, 3.188], [4.374, 6.104, 2.623], [9.218, 9.519, 0.227], [3.875, 6.924, 7.647], [4.576, 7.259, 10.489], [1.989, 3.034, 10.385], [7.284, 5.424, 5.559], [2.483, 1.433, 5.046], [9.168, 3.475, 6.791], [9.423, 8.336, 5.289], [10.333, 6.067, 6.492], [6.726, 2.064, 1.385], [8.808, 1.04, 2.888], [6.662, 2.624, 8.931], [1.969, 4.466, 7.219], [7.357, 9.501, 2.556], [1.408, 7.965, 5.488], [9.713, 6.061, 3.544], [10.55, 3.939, 1.558], [7.782, 4.625, 0.472], [3.869, 5.305, 5.144], [7.283, 7.299, 10.499], [5.752, 3.782, 3.534], [0.917, 7.074, 8.615], [8.883, 7.723, 8.115], [5.255, 0.438, 7.306], [8.918, 1.86, 10.546], [1.203, 9.954, 7.216], [3.931, 1.111, 0.549], [2.942, 1.578, 7.898], [1.534, 6.238, 2.757], [0.774, 3.643, 4.645], [2.118, 8.624, 0.553], [6.49, 10.296, 10.327], [4.844, 4.085, 0.536], [2.802, 3.044, 2.345], [7.169, 5.399, 8.353], [3.96, 9.824, 5.275], [4.202, 4.547, 8.782], [10.442, 0.624, 5.006], [4.572, 9.113, 2.066], [1.152, 0.519, 10.285], [7.374, 1.82, 5.825], [4.94, 3.273, 6.619], [0.364, 1.795, 7.974], [6.288, 8.41, 7.747], [3.39, 9.558, 8.979], [0.933, 0.962, 2.073], [2.183, 5.791, 0.125], [9.956, 8.778, 2.653], [9.784, 6.426, 0.833], [8.777, 3.629, 3.501]], "Sn": [[0.271, 7.549, 3.918], [5.746, 5.706, 4.151]]}}, "structure_relaxed_by_dft": {"cubic_cell_side_angstrom": 10.688, "positions_angstrom": {"Ga": [[1.846, 0.243, 8.576], [3.72, 5.022, 6.967], [0.684, 5.493, 1.112], [6.92, 0.195, 6.747], [0.538, 5.377, 7.872], [2.194, 1.661, 0.904], [8.84, 4.937, 2.086], [7.368, 2.92, 10.555], [3.255, 4.371, 10.37]], "In": [[0.003, 8.176, 7.058], [3.049, 7.706, 2.195], [10.55, 2.293, 3.194], [4.524, 9.791, 0.103], [4.466, 1.422, 5.532], [7.203, 2.234, 3.689], [5.623, 6.62, 8.784], [7.89, 0.301, 1.048], [8.745, 5.972, 9.579], [0.496, 9.769, 1.17], [5.816, 5.88, 0.987], [4.325, 9.007, 7.097], [4.66, 2.282, 8.618], [4.77, 2.485, 2.024], [2.527, 4.547, 3.694], [8.318, 7.872, 1.591], [7.043, 3.733, 7.028], [1.799, 10.103, 5.018], [7.857, 9.147, 9.214], [1.557, 2.585, 6.446], [8.882, 10.005, 4.094], [7.567, 7.561, 6.157], [2.622, 7.518, 9.519], [9.461, 4.742, 5.158], [5.573, 9.466, 3.794], [10.652, 2.621, 9.895], [9.455, 1.403, 6.724]], "O": [[7.125, 9.776, 5.303], [5.835, 7.561, 4.832], [8.414, 10.62, 7.756], [7.224, 6.163, 2.534], [5.399, 1.041, 3.683], [10.306, 4.61, 9.27], [1.673, 9.027, 3.172], [4.37, 6.095, 2.596], [9.194, 9.471, 0.23], [3.852, 6.914, 7.605], [4.562, 7.272, 10.461], [1.989, 3.036, 10.328], [7.258, 5.396, 5.539], [2.482, 1.457, 5.007], [9.15, 3.462, 6.782], [9.393, 8.314, 5.28], [10.301, 6.054, 6.462], [6.708, 2.045, 1.396], [8.796, 1.025, 2.878], [6.641, 2.613, 8.896], [1.971, 4.448, 7.207], [7.326, 9.461, 2.549], [1.425, 7.939, 5.48], [9.675, 6.048, 3.532], [10.525, 3.893, 1.536], [7.763, 4.611, 0.463], [3.858, 5.291, 5.117], [7.247, 7.274, 10.473], [5.724, 3.76, 3.533], [0.903, 7.056, 8.59], [8.863, 7.694, 8.095], [5.225, 0.437, 7.309], [8.888, 1.84, 10.522], [1.189, 9.939, 7.17], [3.944, 1.146, 0.458], [2.93, 1.577, 7.856], [1.529, 6.203, 2.751], [0.763, 3.644, 4.635], [2.086, 8.587, 0.543], [6.474, 10.269, 10.288], [4.862, 4.063, 0.541], [2.788, 3.044, 2.311], [7.156, 5.396, 8.306], [3.951, 9.816, 5.255], [4.222, 4.569, 8.772], [10.422, 0.644, 4.989], [4.52, 9.134, 2.057], [1.137, 0.518, 10.267], [7.337, 1.814, 5.823], [4.909, 3.277, 6.624], [0.363, 1.783, 7.971], [6.268, 8.391, 7.723], [3.361, 9.541, 8.945], [0.964, 0.944, 2.096], [2.194, 5.79, 0.129], [9.934, 8.749, 2.658], [9.754, 6.398, 0.83], [8.749, 3.608, 3.492]], "Sn": [[0.283, 7.516, 3.918], [5.724, 5.689, 4.13]]}}, "run_times": ["r²SCAN response to a field in our DFT code, 4 runs (96 to 104 atoms): 27 to 41 s each on one H100."]}